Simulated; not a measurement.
{"material": "amorphous Sb₄₂Se₅₈", "family": "selector and phase-change alloys", "design": {"base": "Se", "second": "Sb", "second_percent": 42, "third": null, "third_percent": 0, "fourth": null, "fourth_percent": 0}, "nominal_atomic_percent": {"Sb": 42.0, "Se": 58.0}, "method": "One cell of this glass, which learned potentials quenched from the melt and DFT then relaxed. One cell's values scatter about the glass's. The melts were cooled under a load, which was chosen to bring six trial glasses near their measured densities. So fast a quench leaves more disorder than a real glass has, and the composition may really crystallise or unmix. VASP then calculated the cells in r²SCAN+rVV10 at one k-point, without spin. A cell counts as relaxed if no force is over 0.15 eV/Å. A learned potential proposes how the ions follow a strain or a field, and directions in which it slides are pinned. That can leave one cell's modulus a fifth too high. The moduli are Voigt's averages, an upper bound. Neighbours are counted within 0.4 Å of the sum of their covalent radii but not across four-membered rings, and their means are over the atoms. The mean bond length averages each kind of bond's median. The formation energy is from the elements' crystals and molecules, whose runs had their own cutoff and k-meshes, with no correction. The electrons' responses are plain r²SCAN's. The spectrum is of independent electrons on a finer mesh, with the empty bands raised by HSE06's shift. Tauc's line is fitted where α is 100,000 to 400,000 per cm. The index is at 1550 nm, from that spectrum alone. The index leaves out the defects' absorption, below the Tauc gap or under 0.25 eV in r²SCAN. A nearly gapless cell's index can be a fifth from the others'.", "check_against_measurements": {"summary": "Against measurements on chalcogenide films and glasses, this method's mean error, and its root-mean-square error in a change, were: density 3% low and 4% (32 cases, and 1 with no value); Young's modulus 14% low and 20% (32 cases); index 7% high and 11% (18 cases); dielectric constant κ 4% high and 24% (8 cases, and 2 with no value); Tauc gap 22% low and 29% (27 cases). Over amorphous materials of all sorts, they were 1% high and 2% for 50 bond lengths, and 1% high and 13% for 53 coordination numbers. Between like materials the Tauc gap did no better than predicting no change. There were too few cases to judge dielectric constant κ. No formation energy or thermal conductivity was compared.", "properties": {"density": {"bar": "met", "least_change_taken_as_resolved": "10%"}, "Young's modulus": {"bar": "missed, with an error in a change of 20%, against a bar of 13% and 44% for predicting no change", "least_change_taken_as_resolved": "22%"}, "refractive index": {"bar": "missed, with an error in a change of 11%, against a bar of 3.5% and 22% for predicting no change", "least_change_taken_as_resolved": "13%"}, "mean bond length": {"bar": "missed, with an error in a change of 2.7% among films, against a bar of 2% and 22% for predicting no change", "least_change_taken_as_resolved": "4%"}, "mean coordination number": {"bar": "missed, with an error in a change of 13% (15% among films), against a bar of 10% and 69% for predicting no change", "least_change_taken_as_resolved": "17%"}}, "failed": {"Tauc gap, between like materials": "an error in a change of 29%, against a bar of 9% and 24% for predicting no change"}}, "atoms_in_the_cell": {"Sb": 42, "Se": 58}, "density_g_per_cm3": 5.178, "youngs_modulus_gpa": 18.17, "mean_coordination": 2.54, "mean_bond_length_angstrom": 2.648, "formation_energy_ev_per_atom": -0.175, "bulk_modulus_gpa": 15.474, "shear_modulus_gpa": 6.965, "failures": [], "structure_from_the_learned_potential": {"cubic_cell_side_angstrom": 14.473, "positions_angstrom": {"Sb": [[1.329, 4.144, 2.554], [6.927, 2.173, 14.424], [3.358, 12.171, 8.369], [2.502, 11.512, 11.646], [5.984, 9.925, 9.499], [7.431, 2.037, 6.485], [4.23, 4.64, 10.956], [8.632, 13.453, 3.873], [9.564, 2.146, 1.076], [4.138, 13.096, 13.506], [10.844, 13.394, 14.025], [9.347, 10.338, 1.409], [6.151, 9.643, 3.008], [10.547, 5.769, 3.024], [13.454, 10.591, 9.013], [13.652, 4.459, 6.046], [7.885, 11.59, 7.035], [12.039, 6.483, 11.441], [10.002, 9.09, 9.946], [12.509, 12.014, 3.395], [12.462, 4.216, 14.418], [1.542, 8.07, 10.212], [1.221, 9.419, 6.167], [1.714, 9.889, 0.496], [11.863, 8.793, 4.773], [10.831, 2.389, 7.917], [4.329, 6.352, 4.057], [6.515, 3.261, 3.497], [3.768, 1.374, 8.662], [2.021, 13.673, 6.272], [7.694, 1.801, 10.708], [13.768, 0.67, 5.661], [7.999, 6.892, 1.368], [1.68, 6.112, 13.706], [8.681, 5.44, 9.98], [0.01, 2.25, 9.296], [0.278, 13.322, 1.954], [3.553, 5.587, 7.568], [3.576, 2.492, 14.424], [6.817, 10.557, 12.832], [14.033, 14.375, 12.365], [4.896, 12.964, 4.198]], "Se": [[11.835, 11.218, 0.914], [2.234, 0.168, 14.257], [3.578, 7.999, 8.609], [5.42, 11.238, 6.151], [11.088, 10.599, 8.054], [5.23, 13.797, 9.186], [3.275, 2.252, 11.156], [9.048, 0.355, 7.578], [8.015, 0.298, 12.822], [6.35, 4.845, 1.386], [1.02, 3.315, 0.059], [14.371, 8.618, 4.101], [6.328, 0.935, 2.335], [0.565, 0.981, 3.272], [1.387, 5.572, 10.664], [11.919, 2.595, 5.324], [8.033, 12.629, 1.481], [2.407, 12.038, 4.284], [6.049, 8.531, 0.619], [7.565, 11.726, 10.562], [3.823, 11.388, 0.973], [9.154, 3.001, 3.522], [8.843, 4.141, 6.93], [3.603, 2.829, 2.565], [11.113, 14.196, 3.467], [9.514, 6.764, 12.118], [2.05, 6.533, 1.845], [13.021, 4.372, 8.602], [14.167, 8.191, 8.029], [11.08, 6.328, 5.501], [3.831, 8.882, 3.839], [13.009, 0.318, 0.337], [2.086, 6.115, 5.458], [10.639, 6.837, 8.725], [13.407, 2.353, 11.69], [12.368, 9.062, 11.35], [1.019, 2.563, 6.241], [9.993, 3.204, 10.627], [5.749, 3.005, 8.29], [6.801, 3.929, 11.932], [4.189, 5.317, 13.459], [4.22, 0.587, 5.521], [7.567, 7.59, 3.858], [12.622, 4.29, 2.544], [9.361, 10.353, 13.292], [1.541, 13.316, 10.037], [5.691, 6.237, 6.33], [9.129, 11.06, 4.807], [0.432, 11.328, 13.207], [12.897, 0.384, 8.477], [2.919, 8.492, 13.175], [11.803, 13.085, 11.665], [14.275, 11.61, 6.601], [11.588, 8.129, 2.276], [7.79, 9.062, 7.761], [9.867, 4.388, 14.302], [12.888, 6.724, 13.976], [6.332, 8.349, 11.52]]}}, "structure_relaxed_by_dft": {"cubic_cell_side_angstrom": 14.595, "positions_angstrom": {"Sb": [[1.136, 4.703, 2.739], [6.83, 2.234, 14.478], [3.404, 12.178, 8.234], [2.969, 11.919, 11.748], [6.148, 10.263, 9.736], [7.502, 1.859, 6.692], [4.62, 4.417, 11.211], [8.726, 13.482, 3.736], [9.54, 2.044, 0.794], [4.282, 13.45, 13.888], [11.251, 13.104, 14.206], [9.472, 10.27, 1.708], [5.877, 9.726, 2.921], [10.384, 5.511, 2.996], [13.631, 10.692, 9.06], [13.708, 4.4, 5.966], [7.797, 11.887, 6.949], [12.249, 6.598, 11.433], [10.147, 9.315, 10.032], [12.671, 11.891, 3.14], [12.384, 4.171, 14.423], [1.505, 8.281, 10.496], [1.111, 9.369, 6.194], [1.625, 10.015, 0.19], [11.901, 8.556, 4.803], [10.91, 2.466, 8.02], [4.44, 6.437, 4.299], [6.599, 3.157, 3.491], [3.824, 1.291, 8.853], [1.973, 13.728, 6.228], [7.92, 1.943, 10.777], [13.804, 0.628, 5.628], [8.149, 7.624, 1.448], [1.645, 6.034, 13.715], [8.814, 5.678, 9.98], [0.011, 2.383, 9.3], [0.314, 13.448, 1.943], [3.571, 5.812, 7.899], [3.568, 2.645, 0.82], [7.088, 10.594, 13.144], [14.117, 0.077, 12.36], [4.814, 13.049, 4.084]], "Se": [[12.666, 11.104, 0.614], [2.33, 0.355, 14.59], [3.568, 8.244, 8.874], [5.418, 11.254, 5.999], [11.227, 10.886, 8.214], [5.326, 13.764, 9.006], [3.768, 1.956, 11.402], [9.155, 0.415, 8.138], [8.464, 0.46, 12.74], [6.494, 4.581, 1.373], [0.981, 3.435, 0.425], [14.41, 8.454, 4.117], [5.862, 1.012, 2.196], [0.43, 1.013, 3.264], [1.209, 5.794, 10.769], [11.963, 2.541, 5.303], [7.908, 12.494, 1.502], [2.317, 12.144, 4.193], [5.823, 8.412, 0.619], [7.743, 11.918, 10.931], [3.793, 11.404, 0.844], [9.148, 2.49, 3.372], [8.866, 4.02, 6.896], [3.228, 3.228, 3.328], [11.235, 14.051, 3.11], [9.712, 6.887, 12.127], [2.206, 6.792, 1.666], [13.175, 4.506, 8.544], [14.177, 8.286, 8.069], [11.15, 6.104, 5.473], [3.673, 8.912, 3.938], [13.185, 0.316, 0.256], [2.131, 6.166, 5.739], [10.678, 7.08, 8.692], [13.441, 2.498, 11.721], [12.578, 9.197, 11.378], [0.94, 2.463, 6.318], [10.161, 3.46, 10.621], [5.741, 2.985, 8.289], [7.073, 4.14, 12.175], [4.153, 5.212, 13.601], [4.182, 0.491, 5.465], [7.335, 7.742, 3.945], [12.517, 4.151, 2.419], [9.621, 10.191, 13.688], [1.791, 13.447, 10.018], [5.714, 6.43, 6.593], [9.262, 11.204, 4.904], [0.734, 11.634, 13.005], [13.047, 0.475, 8.583], [2.864, 8.473, 13.062], [12.021, 13.184, 11.739], [14.392, 11.64, 6.559], [11.484, 7.901, 2.303], [7.922, 9.446, 7.911], [9.795, 4.516, 14.507], [12.958, 6.683, 13.992], [6.436, 8.545, 11.635]]}}, "run_times": ["melt and quench on a learned NEP in LAMMPS, and an anneal on PET-MAD-S 1.6, 6 runs (100 atoms): 662 to 913 s each on 4 vCPUs (Intel Xeon).", "r²SCAN+rVV10 relaxation in VASP, 5 runs (100 atoms): 986 to 2,058 s each on 16 vCPUs (AMD EPYC, Intel Xeon).", "r²SCAN response to a field in VASP, 4 runs (100 atoms): 1,346 to 2,521 s each on 16 vCPUs (AMD EPYC, Intel Xeon).", "r²SCAN+rVV10 force constants in VASP, 4 runs (100 atoms): 414 to 685 s each on 16 vCPUs (AMD EPYC, Intel Xeon).", "r²SCAN+rVV10 elastic constants in VASP, 5 runs (100 atoms): 738 to 997 s each on 16 vCPUs (AMD EPYC, Intel Xeon).", "HSE06 levels in VASP, 4 runs (100 atoms): 168 to 626 s each on 16 vCPUs (AMD EPYC, Intel Xeon).", "r²SCAN optical spectrum in VASP, 4 runs (100 atoms): 338 to 1,038 s each on 16 vCPUs (AMD EPYC, Intel Xeon)."]}